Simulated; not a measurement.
{"formula": "NiCuAl2", "space_group": "Fm-3m", "property": "orbital make-up of the electronic states", "method": {"name": "r²SCAN, with Löwdin's projections of the states", "program": "our DFT code", "known_error": "In our tests on 61 crystals, our DFT code and VASP agreed within 0.05 eV on a centre and 1 point on a share nine times in ten, but another choice of orbitals often changes a share by 10 to 60% of itself, and typically moves a centre by 0.1 eV, or by 0.3 for an early metal's d and 0.7 for a metal's p."}, "notes": ["Our DFT code projects the states on free atoms' orbitals, made orthogonal by Löwdin's method, and our own script averages over energy, so counts and shares are approximate.", "A shell's centre is the mean energy of the middle 80% of its filled states, over all its element's atoms, and its marks are the means around their 10% and 90% points. Its count includes its share of the bonds, so a formally empty shell has one too.", "Energies are from the Fermi level, and states are counted down to −12 eV, or −17 for Al 3p. A shell may have gaps between its marks, so its centre is a mean and needn't be a level. Weight in a distant band can pull a mark far out, and the centre too.", "Densities of states are of both spins, and are converged to about 5%, except beside narrow peaks and in dips. Those at the Fermi level are averaged over about 0.1 eV, so beside a steep edge they take in its tail.", "The rest of the states lies in shells that aren't named, such as most elements' outer s, or in no orbital, as between the atoms. Most metals' empty p shells aren't projected on, so their neighbours' counts and shares take in part of that weight."], "structure": {"cell": {"a": 5.809}, "sites": [["Ni", "4a", 0, 0, 0], ["Cu", "4b", 0.5, 0.5, 0.5], ["Al", "8c", 0.25, 0.25, 0.25]], "relaxed_in": "r²SCAN", "starting_structure": "a calculated one from the Alexandria database"}, "values": {"filled_shells": {"Ni 3d": {"electrons_per_atom": 9.0, "centre_eV": -2.41, "lower_mark_eV": -4.0, "upper_mark_eV": -1.2}, "Cu 3d": {"electrons_per_atom": 9.7, "centre_eV": -4.4, "lower_mark_eV": -5.5, "upper_mark_eV": -3.0}, "Al 3p": {"electrons_per_atom": 2.5, "centre_eV": -4.65, "lower_mark_eV": -8.8, "upper_mark_eV": -1.0}}, "states_at_the_fermi_level_per_eV_per_atom": 0.22, "mean_states_per_eV_per_atom_in_ranges_from_the_fermi_level": {"−1.5 to 0 eV": 0.42, "−0.3 to 0 eV": 0.25, "0 to 0.3 eV": 0.2, "0 to 1.5 eV": 0.21}, "shares_at_the_fermi_level_percent": {"Al 3p": 46, "Ni 3d": 28, "Cu 3d": 7, "the rest": 20}, "states_at_the_fermi_level_per_eV_per_atom_of_its_element": {"Ni 3d": 0.24, "Cu 3d": 0.061, "Al 3p": 0.2}}, "ground_state": {"method": "r²SCAN", "program": "our DFT code", "energy_above_hull_meV_per_atom": 24, "magnetic_order": "none"}, "notes_on_the_results": {"notes": ["Within 1.5 eV of the Fermi level the density of states, per eV and atom and averaged over about 0.1 eV, is highest (0.72) at the lower end of that range. Within 1.5 eV of the Fermi level it is lowest (0.16) at +0.55 eV."]}, "run_times": {"this_property": ["Our DFT code, r²SCAN single point with density of states (4 atoms, 11×11×11 k-mesh, 20×20×20 k-mesh for the density of states): 15 s on 4 vCPUs (Intel Xeon)."]}}